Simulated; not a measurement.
{"what": "Modifying a surface, as before an etch: added Cl, on bare Cu(111)", "coverage": "4 Cl atoms in the cell, which is 6.1 per nm², or 1/3 for each (1×1) cell of the unreconstructed face", "series": "The coverage changes, through 1, 3, 4, 6, 9 and 12 in the cell.", "method": "Plane-wave PAW DFT in our DFT code, with a smooth cutoff centred on 570 eV, a shifted 4×4 mesh, a dipole correction, and Gaussian smearing of 0.2 eV, extrapolated to zero. Slabs and gases were relaxed in r²SCAN+rVV10. RPBE and rev-vdW-DF2 are single points on the r²SCAN+rVV10 structures and lattice, and of those only rev-vdW-DF2 has dispersion. The cell keeps the untreated lattice, so a modified layer can be strained. Energies have no zero-point, thermal or spin–orbit terms, and none is a barrier. Each slab's energy had a search for lower electronic states, spin-polarised ones included. Each gas is the lowest of a few shapes, in each functional's own lowest spin, which needn't be the measured ground state.", "starting_surface": "Cu₆₀, over 65.9 Å². The slab was cut from the bulk crystal, with 5 atomic layers. The lowest 2 are held at the bulk's places.", "search": "Basin hopping with short anneals, on the learned potentials PET-MAD-XS and PET-MAD-S (1.6), which have no spin, tried 9,316 structures, with the added atoms on the surface, in its bonds and beneath it. The lowest structures with other added elements were also tried here, first on a learned potential. The surface's own atoms could move, but none was added or lost. A structure didn't count if a molecule had come off, if two like added atoms had bonded, if one lay among the held atoms, or if it stood over 6 Å above the starting top. DFT calculated 7 of them and relaxed 5, with PET-MAD-S choosing the optimiser's steps. DFT ranked them without spin, apart from the few that had a search for lower states, and then tried 1 of the others again with spin. The lowest in this cell needn't be the real surface's form, nor one that it can reach.", "known_errors": "This kind's check against measurements passed for structures, and missed for energies and levels. In r²SCAN+rVV10, 25 bond lengths of adatoms on metals, Si and Ge were off by a mean 1.3% (0.03 Å), and the commonest site was right in all 30 layers, though for I on Ni(100) the lowest structure was a rebuilt one, and not the measured overlayer. It overbound H, O, Cl and I on metals by a mean 12% of the bond to the free atom (0.41 eV in 14 cases, against a mark of 8%), and by 28% in the four with a halogen. On those 14, rev-vdW-DF2 erred by 12% and RPBE by 5%. They take the lowest calculated coverage, which can be below the measured one. In r²SCAN+rVV10, eight changes of a work function, ionisation energy or electron affinity were off by a mean 38% (0.51 eV, against a mark of 25%), and 11 of 12 measured signs were right. The largest error was 87% (2.6 eV), for O on diamond, where the search found a rebuilt layer that the real surface needn't have. Against nine measured enthalpies of reactions among main-group gases, the bare electronic energies were off by a mean 2% (0.16 eV) in r²SCAN+rVV10, 8% in RPBE, 5% in rev-vdW-DF2 and 2% in HSE06. Against four of tungsten's fluorides, which also lack spin–orbit coupling, r²SCAN+rVV10 overbound by a mean 7% (0.9 eV). Removal energies haven't been checked against measurements, and aren't etch rates. They can jump by several eV between coverages, with how well the hole heals. Of about 1,600 whose remaining atoms another calculation also reached, a fifth were over 10% lower with the rest in its lowest known form. RPBE's removal energies can be far below the others'. In one test each on Si, TiN and HfO₂, relaxing the slabs in RPBE at its own volume raised them by 1, 5 and 19% (up to 0.65 eV), which closed under a fifth of that difference. A second search, twice as hard and from another seed, ended over 0.05 eV a cell above or below the first in 3 of 78 plain overlayers, and in 33 of 76 rebuilt layers. Those 33 differed by a median 3% of the mean reaction energy (0.04 eV), and four by over 10%. On the same structures and one k-point, VASP differed from our DFT code by a mean 0.7% in both 173 reaction energies (0.01 eV) and 100 removal energies (0.03 eV).", "lowest_structure_in_r²SCAN+rVV10": "The added atoms lie on the surface, and break none of its back bonds.", "reaction_energies_eV (negative is downhill)": [{"reaction": "1/2 Cl₂(g) → Cl(surface)", "mean_from_the_starting_surface": {"r²SCAN+rVV10": -2.34, "RPBE": -1.49, "rev-vdW-DF2": -1.96}, "methods_on_its_sign": "they agree", "mean_from_3_to_4_in_the_cell": {"r²SCAN+rVV10": -2.36, "RPBE": -1.5, "rev-vdW-DF2": -2.0}}, {"reaction": "Cl(g) → Cl(surface)", "mean_from_the_starting_surface": {"r²SCAN+rVV10": -3.65, "RPBE": -2.78, "rev-vdW-DF2": -3.38}, "methods_on_its_sign": "they agree"}, {"reaction": "HCl(g) → Cl(surface) + 1/2 H₂(g)", "mean_from_the_starting_surface": {"r²SCAN+rVV10": -1.38, "RPBE": -0.58, "rev-vdW-DF2": -1.1}, "methods_on_its_sign": "they agree"}], "taking_off_an_atom": {"about": "The energy to take one atom of the surface into the gas, alone or with ligands from within 5 Å. PET-MAD-S ranked up to 12 unlike atoms that have enough within that reach, mostly with only their own and the nearest others, and DFT relaxed what the easiest of those left behind. That had no further search, so each value is an upper bound on its reaction's energy in this cell. A lone atom was taken from a modified site. Bonds and moves are net changes, since a like atom can drop into the hole. Only these products were tried.", "from_this_surface": [{"leaves_as": "Cu(g)", "its_unpaired_electrons_in_r²SCAN+rVV10": 1, "energy_eV": {"r²SCAN+rVV10": 4.63, "RPBE": 3.23, "rev-vdW-DF2": 3.96}, "methods_on_the_sign": "they agree", "bonds_cut": {"Cu–Cu": 9, "Cu–Cl": 1}, "atoms_tried": 1, "largest_move_of_the_rest_Å": 0.26}, {"leaves_as": "CuCl(g)", "its_unpaired_electrons_in_r²SCAN+rVV10": 0, "energy_eV": {"r²SCAN+rVV10": 4.58, "RPBE": 2.65, "rev-vdW-DF2": 3.8}, "methods_on_the_sign": "they agree", "bonds_cut": {"Cu–Cu": 9, "Cu–Cl": 2}, "its_ligands": "It had 1 of its 1 ligand already.", "atoms_tried": 1, "largest_move_of_the_rest_Å": 0.2, "with_the_rest_in_its_lowest_known_form": {"about": "Another calculation reached a lower structure of the remaining atoms, by taking Cu off the surface with added Cl (3 in the cell). Getting there from this one may take several hops, which weren't calculated.", "energy_eV": {"r²SCAN+rVV10": 4.37, "RPBE": 2.45, "rev-vdW-DF2": 3.6}}}, {"leaves_as": "CuCl₂(g)", "its_unpaired_electrons_in_r²SCAN+rVV10": 1, "energy_eV": {"r²SCAN+rVV10": 5.18, "RPBE": 2.81, "rev-vdW-DF2": 4.35}, "methods_on_the_sign": "they agree", "bonds_cut": {"Cu–Cu": 9, "Cu–Cl": 5}, "its_ligands": "It had 1 of its 2 ligands, and took 1 from other atoms.", "atoms_tried": 1, "largest_move_of_the_rest_Å": 0.12, "with_the_rest_in_its_lowest_known_form": {"about": "Another calculation reached a lower structure of the remaining atoms, by taking CuCl off the surface with added Cl (3 in the cell). Getting there from this one may take several hops, which weren't calculated.", "energy_eV": {"r²SCAN+rVV10": 5.01, "RPBE": 2.67, "rev-vdW-DF2": 4.21}}}], "from_the_starting_surface": [{"leaves_as": "Cu(g)", "its_unpaired_electrons_in_r²SCAN+rVV10": 1, "energy_eV": {"r²SCAN+rVV10": 5.08, "RPBE": 3.77, "rev-vdW-DF2": 4.41}, "methods_on_the_sign": "they agree", "bonds_cut": {"Cu–Cu": 9}, "atoms_tried": 1, "largest_move_of_the_rest_Å": 0.04}]}, "the_modified_layer": {"about": "All in r²SCAN+rVV10, as means over each group. For the surface's own atoms, two numbers are the values before and after the modification. Bonds are judged by distance. A back bond joins two of the starting surface's atoms, other than H and terminal groups, and counts as broken once it's 25% longer or another atom has gone into it. ICOHP (more negative for a stronger covalent bond, and not a bond energy) and the bond order ICOBI come from our DFT code's own, still provisional projection, and compare only between bonds of the same elements. Bader's charges are left out where their basins are in doubt. Löwdin's depend on the projection, and show only trends.", "added_atoms": [{"atoms": "4 Cl, bonded to 3 Cu, in an fcc hollow", "height_over_those_Å": 1.84, "Bader_charge_e": -0.52, "Löwdin_charge_e": -0.47, "Cl–Cu": {"length_Å": 2.359, "ICOHP_eV": -1.23, "ICOBI": 0.17}}], "lowest_and_highest_added_atom_over_the_starting_top_Å": [1.84, 1.84], "mean_distance_to_the_nearest_like_added_atom_Å": {"Cl": 4.36}, "the_surface's_atoms": [{"atoms": "12 Cu, bonded to 1 Cl of the added atoms", "rise_Å": 0.0, "Bader_charge_e": [-0.03, 0.15], "change_of_Löwdin_charge_e": 0.16, "back_bonds_an_atom": {"before": 9.0, "kept": 9.0}, "kept_back_bonds": {"to": "Cu", "length_Å": [2.513, 2.51], "ICOHP_eV": [-0.86, -0.81], "ICOBI": [0.123, 0.113]}}], "broken_back_bonds_in_the_cell": 0}, "levels_eV": {"work_function_before_and_after": {"r²SCAN+rVV10": [4.95, 5.36], "RPBE": [4.66, 5.12], "rev-vdW-DF2": [5.06, 5.44]}, "its_change": {"r²SCAN+rVV10": 0.41, "RPBE": 0.46, "rev-vdW-DF2": 0.38}}, "other_structures": {"others_that_r²SCAN+rVV10_relaxed_to_within_0.01_to_0.2_eV_a_cell": 4, "some_with_other_sites_or_bonds (which needn't be the next lowest)": [{"r²SCAN+rVV10_energy_above_this_one_eV_a_cell": 0.01, "added_atoms": "4 Cl bonded to 3 Cu, in an hcp hollow. Broken bonds of the surface's own: 0."}, {"r²SCAN+rVV10_energy_above_this_one_eV_a_cell": 0.1, "added_atoms": "4 Cl bonded to 3 Cu. Broken bonds of the surface's own: 12. New ones: 12."}]}, "structure": {"about": "Relaxed in r²SCAN+rVV10, in Cartesian Å, and without its 36 deepest atoms.", "cell": [[8.721, 0.0, 0.0], [-4.36, 7.553, 0.0], [0.0, 0.0, 28.0]], "added": ["Cl 0.00 7.55 12.03", "Cl 4.36 7.55 12.03", "Cl 2.18 3.77 12.03", "Cl 6.54 3.77 12.03"], "others": ["Cu 3.62 6.27 10.19", "Cu -0.74 6.27 10.19", "Cu 1.44 2.49 10.19", "Cu 5.80 2.49 10.19", "Cu -2.89 7.55 10.19", "Cu 1.47 7.55 10.19", "Cu 3.65 3.77 10.19", "Cu 7.98 1.27 10.19", "Cu 5.80 5.05 10.19", "Cu -0.71 3.77 10.19", "Cu 1.44 5.05 10.19", "Cu 3.62 1.27 10.19", "Cu 2.89 7.55 8.16", "Cu 5.09 6.28 8.16", "Cu -1.47 7.55 8.16", "Cu 0.73 1.27 8.16", "Cu 0.73 6.28 8.16", "Cu 2.91 2.50 8.16", "Cu 0.71 3.77 8.16", "Cu 5.07 3.77 8.16", "Cu 7.27 2.50 8.16", "Cu 2.91 5.04 8.16", "Cu -1.45 5.04 8.16", "Cu 5.09 1.27 8.16"]}, "run_times": ["r²SCAN+rVV10 relaxation of the starting surface in our DFT code, with other functionals' single points (60 atoms): 831 s on 16 vCPUs (AMD EPYC).", "r²SCAN+rVV10 relaxations of a gas in our DFT code, with other functionals' single points, 7 runs (1 to 3 atoms): 29 to 643 s each on 8 vCPUs (AMD EPYC).", "relaxations with the treatment undone, on the learned potential PET-MAD-S (1.6): 25 s on 32 vCPUs (AMD EPYC).", "r²SCAN+rVV10 relaxations of the surfaces that products leave behind, in our DFT code, with other functionals' single points, 2 runs (59 to 63 atoms): 465 to 2,155 s each on 32 vCPUs (AMD EPYC).", "basin hopping on the learned potentials PET-MAD-XS and PET-MAD-S (1.6), 2 runs (64 atoms): 646 to 968 s each on 16 vCPUs (AMD EPYC, Intel Xeon).", "r²SCAN+rVV10 relaxations of a coverage's candidates in our DFT code, with other functionals' single points, 2 runs (64 atoms): 955 to 1,940 s each on 32 vCPUs (AMD EPYC).", "relaxations with a learned potential, and not DFT (64 atoms): 1 s on one shared H100."]}